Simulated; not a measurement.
{"formula": "Tl2O3", "space_group": "Ia-3", "property": "relaxed structure and ground state", "method": {"name": "rVV10", "program": "VASP 6.6.1", "in_general": "The crystal is relaxed with density functional theory in VASP, a plane-wave PAW code, using rVV10, a nonlocal van der Waals functional, with spin. DFT starts from a learned potential's guess (PET-MAD or PET-OMat) where that lies near the starting structure, and from the starting structure too where the guess goes far. A few collinear magnetic orders are tried wherever a moment survives, and the relaxation keeps the starting symmetry unless such an order lowers it. All this is at 0 K, for perfectly ordered crystals, without zero-point energy, spin–orbit coupling or a Hubbard U. VASP gives the energies, forces and stresses, and our own optimiser moves the atoms and the cell, with the stress corrected for the finite cutoff."}, "structure": {"cell": {"a": 10.811}, "sites": [["Tl", "8a", 0, 0, 0], ["Tl", "24d", 0.2814, 0, 0.25], ["O", "48e", 0.0965, 0.139, 0.6321]], "relaxed_in": "rVV10", "starting_structure": "a measured one from the Crystallography Open Database", "before_relaxation": {"space_group": "Ia-3", "cell": {"a": 10.536}, "sites": [["Tl", "8a", 0, 0, 0], ["Tl", "24d", 0.2843, 0, 0.25], ["O", "48e", 0.1069, 0.1482, 0.6397]]}}, "values": {"volume_Å3_per_atom": 15.8, "density_g_per_cm3": 9.6, "formation_energy_eV_per_atom": -0.794, "band_gap_eV": 0.0, "magnetic_order": "none"}, "measured": ["Measured at an unlisted temperature: a = 10.536 Å (Berastegui et al., Solid State Sciences 6, 433, 2004; COD 1535188). The relaxed volume is 8.0% larger. In the measured cell, the relaxed fractional coordinates put every atom within 0.17 Å of its measured place. One Tl atom's 6 nearest O in the measured crystal lie at a mean of 2.42 Å, and in the relaxed one the same atoms lie at a mean of 2.32 Å. Either the calculation or the measurement may be at fault, since published coordinates are often much less sure than the cell."], "notes_on_the_results": {"notes": ["Relaxed Tl₂O₃: space group Ia-3, 40 atoms in the primitive cell, 15.80 Å³ per atom, 9.60 g/cm³", "Neighbours: Tl1 has 6 O at 2.32 Å [TlO₆ octahedron, angles 80 to 100°]. Tl2 has 6 O (2 at 2.27, 2 at 2.35 and 2 at 2.37 Å). O has 4 Tl at 2.27 to 2.37 Å. The shortest Tl–Tl distance is 3.59 Å.", "DFT ends in this structure both from the starting structure and from a learned potential's guess.", "Formation energy: −0.794 eV per atom, from hcp Tl (space group P6_3/mmc) and O₂ molecules.", "Magnetism: no moments survive from a start with parallel spins.", "Band gap (rVV10): none, or under 0.05 eV, as the valence and conduction bands touch or nearly do. The density of states at the Fermi level, averaged over about 0.1 eV, is 0.10 per eV per atom."]}, "run_times": {"this_calculation": ["The learned potential PET-MAD, first guess at the structure, which DFT may not use (40 atoms): 13 s on 4 vCPUs (Intel Xeon).", "VASP, rVV10 single point, 3 runs (40 atoms): from 2.0 min (2×2×2 k-mesh, spin-polarised, light settings) to 4.7 min (5×5×5 k-mesh) on 32 vCPUs, summing to 9.2 min.", "The learned potential PET-OMat, finite-difference Hessian to precondition DFT's relaxation, 2 runs (40 atoms): 10 s each on 4 vCPUs (AMD EPYC).", "VASP, rVV10 relaxation, 2 runs (40 atoms): 8.3 min (32 k-points, 3 steps) and 9.6 min (3×3×3 k-mesh, 5 steps) on 32 vCPUs (AMD EPYC).", "VASP, rVV10 single point with band energies (40 atoms, 5×5×5 k-mesh, bands at 21 k-points): 10 min on 32 vCPUs (AMD EPYC).", "Together these used 20 vCPU-hours."]}}